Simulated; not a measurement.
{"material": "YAg on O-terminated diamond(001)", "family": "contacts to diamond", "design": {"semiconductor": "diamond", "face": "(001)", "contact": "YAg", "termination": "O"}, "name": "YAg on O-terminated diamond(001)", "semiconductor": "diamond", "semiconductor_face": "(001)", "contact": "YAg", "contact_structure": "relaxed from COD 1509564", "contact_space_group": "Pm-3m", "spin": "none, so any magnetic order is left out", "terminating_element": "O", "segregated_element": null, "method": "Periodic cells of alternating semiconductor and contact, each with two interfaces and its own orientation of the contact, which takes the strain. The learned potential PET-MAD chose each cell's endings and arrangement. Our DFT code then relaxed all but the semiconductor's middle in r²SCAN (PAW, 480 eV). A barrier joins r²SCAN's Fermi level to the bulk's HSE06 band edges through the electrostatic potential in that middle, with spin–orbit coupling in the valence edge. It and the interface energy are means of the cell's two interfaces. The interface energy is against the bulk semiconductor and the strained contact, whose strain energy is the learned potential's, at the chemical potentials given, which are in the middle of any range that is left free, and against the pure element for any added atoms. That with no reservoir has each cell at the potentials that favour it least, of those that the two crystals allow. A relaxation has settled once its forces are under 0.12 eV/Å and the next step promises under 0.03 eV, or once they are under 0.35 eV/Å and two steps have gained under 0.03 eV.", "check_against_measurements": {"summary": "This method failed its comparison with measurements on such contacts. Against published hole barriers of 38 contacts on bare or terminated diamond, it was 0.62 eV off (root mean square), and 0.31 eV too high on average. The difference between two contacts or terminations was 0.66 eV off, which ties with the 0.67 eV of predicting none. Compounds and interface energies are unchecked. That comparison came before terminated faces were made to keep their order, and a rerun of most of those cases was no better. The calculated gap is 5.30 eV, against a measured 5.47 (as quoted by Baumann and Nemanich, Journal of Applied Physics 83, 2072, 1998). So these values are this method's, and aren't known to be a real contact's.", "properties": {}}, "notes": ["with one cell, the barrier is that of the arrangement found, and another search could give a different one", "the interface energy includes the added atoms' binding, against their own gas or crystal, so it can be negative", "every interface is clean and at 0 K; the search lets the outer 3 to 4 Å of each crystal mix, which for a reactive metal can take up most or all of the contact, as that may be only 11 Å thick", "the search is short and can miss the lowest arrangement, and the barriers have no image lowering or band bending", "the k-mesh is shifted to leave out the zone's centre, so states at a band's very edge aren't sampled; a negative barrier means that the Fermi level lies in the band, and its size is rough", "VASP supplied the band edges' small steps from the k-mesh to the true extrema, and the spin–orbit shift", "each face has one terminating atom for each of its outer atoms, and the search favoured arrangements that keep that layer on it under the contact"], "electron_barrier_eV": 4.29, "hole_barrier_eV": 1.01, "hse06_band_gap_eV": 5.3, "interface_energy_J_per_m2": -7.35, "interface_energy_with_no_reservoir_J_per_m2": -7.13, "values_are": "means over the cells", "cells_without_a_result": 0, "barrier_standard_error_eV": 0.52, "barrier_standard_error_is": "from the 0.52 eV by which such a contact's cells usually scatter", "chemical_potentials_against_the_elements_eV": {"C": 0.0, "Y": -0.34, "Ag": -0.34}, "cells": [{"contact_face": "(100)", "contact_strains_percent": [-1.7, -1.7], "area_angstrom2": 25.4, "formula": "C88Ag6O8Y8", "electron_barrier_eV": 4.29, "hole_barrier_eV": 1.01, "interface_energy_J_per_m2": -7.35, "k_mesh": [6, 6, 1], "largest_force_eV_per_angstrom": 0.33, "relaxation_settled": true, "thickest_mixed_layer_angstrom": 0.0, "contact_atoms": 14, "contact_atoms_over_3.6_angstrom_from_the_semiconductors": 10, "structure_from_the_learned_potential": {"lattice_angstrom": [[5.035, 0.0, 0.0], [0.0, 5.035, 0.0], [0.011, -1.266, 35.149]], "species": ["Ag", "Ag", "Y", "Y", "O", "O", "O", "O", "C", "C", "C", "C", "C", "C", "C", "C", "C", "C", "C", "C", "C", "C", "C", "C", "C", "C", "C", "C", "C", "C", "C", "C", "C", "C", "C", "C", "C", "C", "C", "C", "C", "C", "C", "C", "C", "C", "C", "C", "C", "C", "C", "C", "C", "C", "C", "C", "C", "C", "C", "C", "C", "C", "C", "C", "C", "C", "C", "C", "C", "C", "C", "C", "C", "C", "C", "C", "C", "C", "C", "C", "C", "C", "C", "C", "C", "C", "C", "C", "C", "C", "C", "C", "C", "C", "C", "C", "O", "O", "O", "O", "Y", "Y", "Ag", "Ag", "Y", "Y", "Ag", "Ag", "Y", "Y"], "cartesian_positions_angstrom": [[2.514, 5.041, -13.575], [-0.005, 2.523, -13.558], [2.515, 2.524, -11.443], [-0.002, 5.04, -11.3], [1.285, 3.772, -10.136], [3.749, 3.77, -10.136], [1.283, 1.272, -10.138], [3.747, 1.274, -10.139], [1.689, 3.784, -8.829], [1.693, 1.261, -8.834], [3.339, 3.786, -8.832], [3.341, 1.264, -8.834], [1.336, 5.043, -8.016], [3.693, 5.044, -8.02], [1.344, 2.518, -8.011], [3.691, 2.525, -8.015], [-0.006, 5.038, -7.197], [-0.002, 2.514, -7.198], [2.517, 0.006, -7.039], [2.518, 2.527, -7.032], [5.039, 1.258, -6.269], [-0.004, 3.777, -6.272], [2.513, 3.785, -6.172], [2.52, 1.265, -6.177], [1.249, 1.255, -5.334], [1.241, 3.777, -5.331], [3.791, 1.258, -5.333], [3.786, 3.773, -5.334], [3.788, 5.032, -4.449], [1.248, 2.515, -4.448], [1.248, 5.036, -4.443], [3.788, 2.517, -4.446], [2.518, 2.518, -3.561], [2.518, 0.0, -3.561], [0.0, 2.518, -3.561], [0.0, 0.0, -3.561], [2.518, 3.777, -2.67], [2.518, 1.259, -2.67], [0.0, 3.777, -2.67], [0.0, 1.259, -2.67], [3.777, 1.259, -1.78], [3.777, 3.777, -1.78], [1.259, 1.259, -1.78], [1.259, 3.777, -1.78], [3.777, 2.518, -0.89], [3.777, 5.036, -0.89], [1.259, 2.518, -0.89], [1.259, 5.036, -0.89], [0.0, 0.0, 0.0], [0.0, 2.518, 0.0], [2.518, 0.0, 0.0], [2.518, 2.518, 0.0], [0.0, 1.259, 0.89], [0.0, 3.777, 0.89], [2.518, 1.259, 0.89], [2.518, 3.777, 0.89], [1.259, 3.777, 1.78], [1.259, 1.259, 1.78], [3.777, 3.777, 1.78], [3.777, 1.259, 1.78], [1.259, 0.0, 2.67], [1.259, 2.518, 2.67], [3.777, 0.0, 2.67], [3.777, 2.518, 2.67], [2.518, 2.518, 3.561], [2.518, 0.0, 3.561], [5.036, 2.518, 3.561], [5.036, 0.0, 3.561], [5.04, 1.258, 4.439], [5.036, 3.777, 4.439], [2.522, 3.776, 4.449], [2.519, 1.26, 4.452], [1.246, 1.257, 5.337], [3.794, 1.255, 5.336], [1.247, 3.773, 5.333], [3.792, 3.772, 5.336], [1.25, -0.004, 6.22], [3.794, -0.005, 6.224], [1.248, 2.516, 6.224], [3.795, 2.514, 6.226], [2.52, 2.513, 7.067], [2.52, -0.0, 7.06], [5.041, 0.0, 7.155], [5.04, 2.52, 7.163], [2.512, 1.254, 7.92], [2.519, 3.777, 7.922], [5.044, 3.781, 8.078], [5.039, 1.256, 8.082], [3.703, 3.778, 8.893], [3.693, 1.256, 8.885], [1.342, 1.254, 8.897], [1.34, 3.774, 8.9], [3.351, 2.517, 9.712], [3.343, 5.034, 9.715], [1.69, 5.029, 9.717], [1.694, 2.517, 9.716], [3.753, 2.503, 11.021], [3.755, 0.011, 11.021], [1.285, 0.005, 11.024], [1.284, 2.506, 11.023], [5.036, 3.776, 12.189], [2.519, 1.259, 12.328], [5.037, 1.259, 14.446], [2.522, 3.777, 14.462], [5.042, 3.774, 16.144], [2.524, 1.257, 16.173], [2.524, 3.776, 18.016], [5.041, 1.259, 18.017], [5.042, 3.773, 19.886], [2.524, 1.256, 19.863]]}, "structure_relaxed_in_r2scan": {"lattice_angstrom": [[5.035, 0.0, 0.0], [0.0, 5.035, 0.0], [0.008, -1.266, 35.041]], "species": ["Ag", "Ag", "Y", "Y", "O", "O", "O", "O", "C", "C", "C", "C", "C", "C", "C", "C", "C", "C", "C", "C", "C", "C", "C", "C", "C", "C", "C", "C", "C", "C", "C", "C", "C", "C", "C", "C", "C", "C", "C", "C", "C", "C", "C", "C", "C", "C", "C", "C", "C", "C", "C", "C", "C", "C", "C", "C", "C", "C", "C", "C", "C", "C", "C", "C", "C", "C", "C", "C", "C", "C", "C", "C", "C", "C", "C", "C", "C", "C", "C", "C", "C", "C", "C", "C", "C", "C", "C", "C", "C", "C", "C", "C", "C", "C", "C", "C", "O", "O", "O", "O", "Y", "Y", "Ag", "Ag", "Y", "Y", "Ag", "Ag", "Y", "Y"], "cartesian_positions_angstrom": [[2.512, 5.037, -13.561], [-0.006, 2.52, -13.549], [2.513, 2.52, -11.443], [-0.004, 5.037, -11.282], [1.286, 3.773, -10.149], [3.741, 3.775, -10.152], [1.286, 1.266, -10.153], [3.741, 1.264, -10.152], [1.684, 3.779, -8.834], [1.694, 1.255, -8.843], [3.332, 3.781, -8.84], [3.34, 1.261, -8.839], [1.33, 5.04, -8.022], [3.695, 5.038, -8.021], [1.333, 2.512, -8.019], [3.694, 2.522, -8.019], [-0.003, 5.035, -7.212], [-0.006, 2.525, -7.214], [2.51, -0.001, -7.041], [2.514, 2.52, -7.038], [5.031, 1.262, -6.29], [0.002, 3.779, -6.282], [2.516, 3.778, -6.184], [2.514, 1.259, -6.187], [1.244, 1.262, -5.345], [1.248, 3.776, -5.34], [3.784, 1.257, -5.344], [3.786, 3.777, -5.344], [3.789, 5.035, -4.454], [1.244, 2.518, -4.45], [1.247, 5.038, -4.455], [3.791, 2.518, -4.456], [2.518, 2.518, -3.561], [2.518, 0.0, -3.561], [0.0, 2.518, -3.561], [0.0, 0.0, -3.561], [2.518, 3.777, -2.67], [2.518, 1.259, -2.67], [0.0, 3.777, -2.67], [0.0, 1.259, -2.67], [3.777, 1.259, -1.78], [3.777, 3.777, -1.78], [1.259, 1.259, -1.78], [1.259, 3.777, -1.78], [3.777, 2.518, -0.89], [3.777, 5.036, -0.89], [1.259, 2.518, -0.89], [1.259, 5.036, -0.89], [0.0, 0.0, 0.0], [0.0, 2.518, 0.0], [2.518, 0.0, 0.0], [2.518, 2.518, 0.0], [0.0, 1.259, 0.89], [0.0, 3.777, 0.89], [2.518, 1.259, 0.89], [2.518, 3.777, 0.89], [1.259, 3.777, 1.78], [1.259, 1.259, 1.78], [3.777, 3.777, 1.78], [3.777, 1.259, 1.78], [1.259, 0.0, 2.67], [1.259, 2.518, 2.67], [3.777, 0.0, 2.67], [3.777, 2.518, 2.67], [2.518, 2.518, 3.561], [2.518, 0.0, 3.561], [5.036, 2.518, 3.561], [5.036, 0.0, 3.561], [5.034, 1.259, 4.45], [5.034, 3.776, 4.448], [2.52, 3.775, 4.458], [2.522, 1.259, 4.457], [1.248, 1.256, 5.342], [3.79, 1.258, 5.349], [1.246, 3.776, 5.343], [3.79, 3.776, 5.346], [1.249, -0.002, 6.236], [3.787, -0.003, 6.236], [1.25, 2.515, 6.233], [3.789, 2.518, 6.237], [2.518, 2.517, 7.08], [2.519, -0.003, 7.08], [5.035, -0.001, 7.178], [5.039, 2.515, 7.178], [2.516, 1.256, 7.941], [2.519, 3.776, 7.938], [5.033, 3.776, 8.109], [5.035, 1.257, 8.11], [3.698, 3.772, 8.924], [3.701, 1.255, 8.923], [1.331, 1.259, 8.925], [1.336, 3.774, 8.921], [3.342, 2.516, 9.744], [3.34, 5.028, 9.741], [1.693, 5.03, 9.744], [1.695, 2.52, 9.745], [3.742, 2.513, 11.058], [3.74, 0.0, 11.056], [1.287, 0.004, 11.057], [1.288, 2.512, 11.058], [5.033, 3.776, 12.188], [2.515, 1.257, 12.35], [5.035, 1.255, 14.462], [2.518, 3.773, 14.474], [5.036, 3.773, 16.116], [2.518, 1.255, 16.154], [2.519, 3.772, 17.981], [5.036, 1.254, 17.981], [5.037, 3.772, 19.843], [2.52, 1.254, 19.806]]}}], "notes_on_the_results": {"notes": ["the search could add or remove atoms at the chemical potentials given, as if from a reservoir, and the interface energy includes what that gained; had the two crystals been their only source, with pure elements left over, the same cells would give −7.13 J/m², or less if those elements reacted in turn"]}, "run_times": ["structure search with the learned potential PET-MAD, 2 runs (110 to 165 atoms): 885 to 1,039 s each on 16 vCPUs (AMD EPYC, Intel Xeon).", "r²SCAN relaxation in our DFT code (110 atoms): 122 s on 16 vCPUs (AMD EPYC).", "r²SCAN single point in our DFT code (110 atoms): 114 s on 16 vCPUs (AMD EPYC)."]}